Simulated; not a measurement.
{"material": "amorphous B₀.₉Nb₀.₁O₁.₆ on 4H-SiC", "family": "amorphous insulators on GaN and silicon carbide", "design": {"channel": "4H-SiC", "host": "B", "guest": "Nb", "share": 0.1, "nitrogen": 0}, "what": "one cell of amorphous B₀.₉Nb₀.₁O₁.₆", "formula": "Nb5B45O80", "method": "Quenched from the melt with the learned potential PET-MAD, which also gave the vibrations, and relaxed with its cell in r²SCAN (our DFT code). The gap with vibrations is from one snapshot, so its difference from the gap at rest is noisy. A gap is at Γ. It passes over one filled level for every 20 anions, and up to as many empty ones that are spread over fewer than ten atoms. The optical permittivity is from r²SCAN in VASP.", "check_against_measurements": {"summary": "Barriers for holes were compared with 18 photoemission values from three groups, mostly of simple oxides on GaN. A change of insulator within one group's values was 0.63 eV off, against 1.03 eV for predicting no change, but among the metal oxides alone it was hardly better than predicting no change. Barriers for electrons failed the same check (1.6 eV off, no better than no change), and oxynitrides, the interface's own dipole and the other properties are unchecked.", "properties": {"barrier for holes": {"bar": "missed, with an error in a change of 0.63 eV, where 0.5 was allowed and predicting no change gives 1.03", "least_change_taken_as_resolved": "0.65 eV"}}, "failed": {"barrier for electrons": "an error in a change of 1.63 eV, against a bar of 0.50 and 1.60 for predicting no change"}}, "known_limit": "Against 12 measured cases on GaN and SiC, ten of this method's conduction edges were within about 0.8 eV, as often high as low. MgO's was about 3 eV too low, and that of an oxide of Al and Ti 1.5 eV too high. So a change in the barrier for electrons between insulators was no better than predicting none.", "caveats": ["By our own rule, a cell is partly crystallised if its cations' strongest Bragg peak is over half a perfect crystal's. Glassy ones have 0.15 to 0.4 of it, and some lie between.", "The hybrid's gaps of these glasses can miss those of real films by about 2 eV either way. Silica's is 9.9 eV against a measured 8.9 (Afanas'ev and Stesmans, 2000), and MgO's barriers on GaN are 2.3 eV for holes and 0.1 for electrons, against a measured 1.2 and 2.8 (Supardan and colleagues, 2019)."], "quench_ps": 14.1, "partly_crystallised": false, "density_g_cm3": 2.028, "optical_permittivity_zz": 2.228, "gap_ev": {"r2scan": 4.56, "hse06": 5.723, "dielectric_dependent_pbe0": 8.537, "dielectric_dependent_pbe0_with_vibrations": 7.934}, "cations": {"B": {"anions_around": 3.0, "median_bond_angstrom": 1.366}, "Nb": {"anions_around": 5.0, "median_bond_angstrom": 1.925}}, "largest_force_left_ev_angstrom": 0.256, "structure_from_learned_potential": {"lattice_angstrom": [[12.347, 0.0, 0.0], [0.0, 12.347, 0.0], [0.0, 0.0, 12.347]], "sites_fractional": [["B", 0.683, 0.4247, 0.0176], ["Nb", 0.4303, 0.7594, 0.9695], ["B", 0.9736, 0.2271, 0.323], ["O", 0.3966, 0.7302, 0.118], ["O", 0.091, 0.2878, 0.7429], ["B", 0.6813, 0.5782, 0.7713], ["B", 0.7268, 0.2652, 0.6918], ["O", 0.2354, 0.4315, 0.1692], ["B", 0.1829, 0.4629, 0.9373], ["O", 0.9142, 0.5858, 0.2692], ["O", 0.6777, 0.6085, 0.4844], ["B", 0.9606, 0.1281, 0.468], ["O", 0.8112, 0.3346, 0.6786], ["O", 0.7048, 0.6744, 0.7254], ["B", 0.9957, 0.657, 0.9466], ["O", 0.8146, 0.7548, 0.5942], ["B", 0.8153, 0.73, 0.0263], ["O", 0.1442, 0.4956, 0.8396], ["O", 0.75, 0.8505, 0.439], ["O", 0.9108, 0.2404, 0.1002], ["O", 0.8911, 0.1588, 0.2964], ["O", 0.5629, 0.7772, 0.8776], ["Nb", 0.8933, 0.0893, 0.1506], ["B", 0.7933, 0.4445, 0.6866], ["B", 0.2076, 0.8023, 0.5809], ["O", 0.0523, 0.5423, 0.4896], ["O", 0.0737, 0.9452, 0.7719], ["B", 0.5641, 0.239, 0.8105], ["O", 0.6468, 0.2914, 0.7629], ["Nb", 0.6834, 0.9366, 0.3351], ["O", 0.2913, 0.4499, 0.9479], ["O", 0.7558, 0.4936, 0.7778], ["B", 0.9391, 0.3249, 0.1635], ["O", 0.0691, 0.5205, 0.1959], ["O", 0.7943, 0.5029, 0.5905], ["O", 0.1071, 0.3798, 0.579], ["B", 0.7805, 0.9314, 0.8064], ["O", 0.4609, 0.7256, 0.4657], ["O", 0.6944, 0.3202, 0.0243], ["O", 0.331, 0.0689, 0.5674], ["O", 0.4508, 0.5384, 0.5162], ["O", 0.8703, 0.1536, 0.5273], ["B", 0.1739, 0.2146, 0.7284], ["B", 0.0668, 0.3764, 0.681], ["O", 0.5415, 0.5983, 0.3536], ["O", 0.1128, 0.4556, 0.0224], ["B", 0.0377, 0.5147, 0.8114], ["B", 0.7529, 0.7646, 0.6841], ["B", 0.3224, 0.652, 0.145], ["O", 0.7271, 0.6131, 0.301], ["B", 0.7571, 0.0359, 0.9721], ["B", 0.6477, 0.6072, 0.3768], ["B", 0.4813, 0.6189, 0.4469], ["O", 0.4682, 0.4225, 0.8794], ["O", 0.615, 0.4437, 0.5649], ["O", 0.267, 0.2427, 0.675], ["O", 0.0206, 0.2106, 0.4221], ["O", 0.5774, 0.5567, 0.8001], ["O", 0.9046, 0.4303, 0.1484], ["O", 0.3466, 0.5788, 0.2246], ["B", 0.6955, 0.5192, 0.5461], ["O", 0.7158, 0.1705, 0.6365], ["O", 0.9414, 0.956, 0.6319], ["B", 0.6718, 0.7876, 0.144], ["B", 0.6424, 0.7716, 0.9502], ["O", 0.5165, 0.1606, 0.5055], ["O", 0.7759, 0.0011, 0.2464], ["O", 0.3033, 0.2747, 0.4494], ["B", 0.6617, 0.2214, 0.9826], ["B", 0.7643, 0.1369, 0.5434], ["O", 0.1896, 0.4323, 0.4165], ["B", 0.1603, 0.0077, 0.7964], ["B", 0.9641, 0.9413, 0.5263], ["O", 0.4036, 0.8946, 0.5304], ["O", 0.4523, 0.6071, 0.9364], ["O", 0.4673, 0.2097, 0.7632], ["O", 0.8905, 0.9454, 0.8142], ["O", 0.3438, 0.2752, 0.899], ["B", 0.3184, 0.9612, 0.5607], ["O", 0.6975, 0.0851, 0.4685], ["B", 0.392, 0.1899, 0.8488], ["O", 0.243, 0.9543, 0.8471], ["B", 0.3397, 0.9851, 0.8907], ["B", 0.9602, 0.5111, 0.2021], ["O", 0.1218, 0.7237, 0.3575], ["Nb", 0.379, 0.2203, 0.5686], ["Nb", 0.0374, 0.6934, 0.4614], ["O", 0.219, 0.9132, 0.5835], ["O", 0.1089, 0.7536, 0.5868], ["B", 0.3683, 0.3835, 0.9071], ["O", 0.7761, 0.7541, 0.1287], ["O", 0.6344, 0.827, 0.2397], ["B", 0.1412, 0.4715, 0.1289], ["B", 0.5038, 0.4479, 0.5542], ["O", 0.4467, 0.3598, 0.5854], ["B", 0.2793, 0.3709, 0.3967], ["O", 0.0204, 0.0368, 0.1516], ["B", 0.308, 0.476, 0.2389], ["O", 0.5555, 0.0194, 0.3739], ["O", 0.2248, 0.6474, 0.0907], ["O", 0.3486, 0.4104, 0.32], ["O", 0.7192, 0.1346, 0.0149], ["B", 0.8333, 0.6292, 0.3269], ["O", 0.6699, 0.5228, 0.017], ["O", 0.097, 0.698, 0.9573], ["B", 0.5013, 0.5309, 0.875], ["O", 0.6021, 0.7884, 0.0563], ["O", 0.0032, 0.31, 0.2561], ["O", 0.2818, 0.7366, 0.9296], ["O", 0.1621, 0.1155, 0.7744], ["O", 0.3748, 0.089, 0.8821], ["B", 0.1146, 0.4508, 0.4954], ["O", 0.9426, 0.8422, 0.4771], ["O", 0.002, 0.4588, 0.7228], ["O", 0.8688, 0.6889, 0.4163], ["B", 0.3878, 0.7848, 0.5217], ["O", 0.8343, 0.9919, 0.0338], ["O", 0.734, 0.863, 0.7345], ["B", 0.2008, 0.6958, 0.9917], ["O", 0.9171, 0.6915, 0.0168], ["O", 0.9965, 0.0236, 0.4616], ["O", 0.7183, 0.9933, 0.8768], ["O", 0.9716, 0.5853, 0.8649], ["B", 0.9697, 0.9493, 0.7382], ["O", 0.5736, 0.2116, 0.9178], ["O", 0.4011, 0.9111, 0.9442], ["B", 0.8333, 0.7871, 0.4876], ["B", 0.5826, 0.0923, 0.4542], ["O", 0.75, 0.7487, 0.9373], ["O", 0.2965, 0.7376, 0.5631]]}, "structure_after_r2scan": {"lattice_angstrom": [[12.413, 0.266, 0.427], [0.266, 11.457, -1.321], [0.427, -1.321, 13.018]], "sites_fractional": [["B", 0.6097, 0.4289, 0.1405], ["Nb", 0.3196, 0.8202, 0.9893], ["B", 0.9743, 0.1759, 0.3717], ["O", 0.2963, 0.7888, 0.1236], ["O", 0.1448, 0.2663, 0.6399], ["B", 0.613, 0.6445, 0.7621], ["B", 0.7224, 0.283, 0.8015], ["O", 0.2918, 0.4253, 0.0631], ["B", 0.1371, 0.4235, 0.8859], ["O", 0.9951, 0.5191, 0.2911], ["O", 0.7505, 0.4646, 0.4728], ["B", 0.9525, 0.1395, 0.544], ["O", 0.77, 0.3882, 0.8084], ["O", 0.6593, 0.7204, 0.7088], ["B", 0.9457, 0.6525, 0.8985], ["O", 0.8195, 0.7359, 0.61], ["B", 0.7517, 0.722, 0.9813], ["O", 0.0519, 0.4161, 0.8264], ["O", 0.7631, 0.7835, 0.4546], ["O", 0.9478, 0.1319, 0.1501], ["O", 0.9414, 0.0674, 0.3309], ["O", 0.4741, 0.8456, 0.9855], ["Nb", 0.9151, 0.9818, 0.1889], ["B", 0.7369, 0.466, 0.7494], ["B", 0.2426, 0.8631, 0.4994], ["O", 0.1286, 0.5654, 0.4925], ["O", 0.0441, 0.0981, 0.7672], ["B", 0.587, 0.2255, 0.919], ["O", 0.6904, 0.2495, 0.8923], ["Nb", 0.7049, 0.8483, 0.3517], ["O", 0.2287, 0.4735, 0.8522], ["O", 0.6729, 0.5611, 0.7991], ["B", 0.9696, 0.2387, 0.207], ["O", 0.1304, 0.439, 0.1634], ["O", 0.7656, 0.4423, 0.6437], ["O", 0.1954, 0.373, 0.5094], ["B", 0.7909, 0.9702, 0.8455], ["O", 0.5199, 0.7453, 0.4302], ["O", 0.6407, 0.3272, 0.1617], ["O", 0.3518, 0.1005, 0.3899], ["O", 0.4701, 0.5845, 0.5096], ["O", 0.873, 0.1778, 0.6239], ["B", 0.2332, 0.1919, 0.6419], ["B", 0.1345, 0.3671, 0.6015], ["O", 0.6214, 0.5651, 0.386], ["O", 0.1265, 0.3865, 0.9778], ["B", 0.0312, 0.4882, 0.7583], ["B", 0.7499, 0.7814, 0.6957], ["B", 0.2531, 0.6804, 0.1309], ["O", 0.8022, 0.5255, 0.3206], ["B", 0.7469, 0.0264, 0.0395], ["B", 0.7211, 0.5187, 0.3953], ["B", 0.5366, 0.6311, 0.4449], ["O", 0.4195, 0.4735, 0.8136], ["O", 0.5926, 0.4731, 0.5904], ["O", 0.3299, 0.2034, 0.5903], ["O", 0.9816, 0.2121, 0.4782], ["O", 0.5031, 0.647, 0.7765], ["O", 0.9693, 0.3374, 0.1644], ["O", 0.3119, 0.6089, 0.1807], ["B", 0.701, 0.4619, 0.5684], ["O", 0.6983, 0.2147, 0.707], ["O", 0.9547, 0.9356, 0.6748], ["B", 0.6538, 0.7203, 0.1414], ["B", 0.5656, 0.7965, 0.0122], ["O", 0.5481, 0.1915, 0.4766], ["O", 0.8145, 0.8918, 0.2778], ["O", 0.4, 0.3145, 0.3507], ["B", 0.6354, 0.2168, 0.0926], ["B", 0.7641, 0.1814, 0.6176], ["O", 0.2527, 0.4575, 0.3647], ["B", 0.152, 0.0886, 0.7758], ["B", 0.9694, 0.9355, 0.5724], ["O", 0.4261, 0.9101, 0.3941], ["O", 0.3595, 0.6659, 0.9054], ["O", 0.5091, 0.2323, 0.8521], ["O", 0.882, 0.0353, 0.8416], ["O", 0.3296, 0.2981, 0.8373], ["B", 0.3404, 0.9937, 0.4147], ["O", 0.7236, 0.1386, 0.5229], ["B", 0.401, 0.2169, 0.8614], ["O", 0.1871, 0.0503, 0.86], ["B", 0.2815, 0.0522, 0.9071], ["B", 0.0284, 0.431, 0.2044], ["O", 0.1315, 0.7168, 0.3311], ["Nb", 0.4036, 0.2455, 0.472], ["Nb", 0.0761, 0.7037, 0.4495], ["O", 0.247, 0.9676, 0.4659], ["O", 0.1488, 0.827, 0.5391], ["B", 0.3292, 0.4171, 0.8368], ["O", 0.7462, 0.6884, 0.0758], ["O", 0.6568, 0.7298, 0.2478], ["B", 0.1819, 0.4171, 0.065], ["B", 0.4947, 0.4866, 0.5505], ["O", 0.4216, 0.4045, 0.555], ["B", 0.3439, 0.3979, 0.3119], ["O", 0.0244, 0.8849, 0.1457], ["B", 0.3264, 0.4883, 0.157], ["O", 0.6302, 0.9985, 0.4107], ["O", 0.1616, 0.6469, 0.0818], ["O", 0.3783, 0.4251, 0.2193], ["O", 0.6996, 0.1269, 0.109], ["B", 0.9013, 0.5566, 0.3493], ["O", 0.5842, 0.5233, 0.1184], ["O", 0.0181, 0.6584, 0.973], ["B", 0.4286, 0.5951, 0.832], ["O", 0.5642, 0.7706, 0.1099], ["O", 0.9951, 0.2573, 0.3109], ["O", 0.1709, 0.7774, 0.9628], ["O", 0.2277, 0.1086, 0.7016], ["O", 0.3666, 0.1191, 0.8934], ["B", 0.1925, 0.4652, 0.4564], ["O", 0.9438, 0.8315, 0.503], ["O", 0.0678, 0.4602, 0.6543], ["O", 0.9159, 0.64, 0.4412], ["B", 0.4252, 0.8138, 0.4391], ["O", 0.81, 0.9521, 0.0796], ["O", 0.763, 0.887, 0.7629], ["B", 0.1149, 0.6997, 0.0064], ["O", 0.8442, 0.7067, 0.9175], ["O", 0.9994, 0.0281, 0.5299], ["O", 0.7257, 0.0033, 0.9361], ["O", 0.9703, 0.5909, 0.7958], ["B", 0.9607, 0.0249, 0.7626], ["O", 0.5633, 0.208, 0.0176], ["O", 0.2917, 0.9765, 0.9742], ["B", 0.8513, 0.7501, 0.5099], ["B", 0.633, 0.1102, 0.4715], ["O", 0.6603, 0.7717, 0.948], ["O", 0.3339, 0.7886, 0.492]]}, "run_times": ["r²SCAN and HSE06 on the channel's crystal in our DFT code (8 atoms): 8 s on 16 vCPUs (Intel Xeon).", "melt, quench and vibrations of the glass with PET-MAD, 6 runs (130 atoms): 2,353 to 3,696 s each on 4 vCPUs (AMD EPYC).", "r²SCAN relaxation of the glass in our DFT code, 6 runs (130 atoms): 389 to 1,082 s each on 16 vCPUs (AMD EPYC, Intel Xeon).", "levels of the glass in our DFT code, once with HSE06 and twice with dielectric-dependent PBE0, 6 runs (130 atoms): 243 to 851 s each on 16 vCPUs (AMD EPYC, Intel Xeon).", "melt and quench of the insulator on the channel with PET-MAD, 10 runs (300 atoms): 945 to 2,465 s each on 16 vCPUs (AMD EPYC).", "r²SCAN relaxation of the stack in our DFT code, 10 runs (396 atoms): 237 to 550 s each on 16 vCPUs (AMD EPYC, Intel Xeon)."]}